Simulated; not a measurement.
{"formula": "HfTi2AlC", "space_group": "P4/mmm", "property": "electric field gradients and quadrupole couplings", "method": {"name": "r²SCAN", "program": "dft", "known_error": "In our tests on 74 crystals, 83 quadrupole couplings of various elements lay typically 10% from the measured ones, and within 25% four times in five, though small ones can be far off."}, "notes": ["The gradients are for atoms at rest. Vzz is the tensor's principal value of largest size. A coupling is the size of eQVzz/h, for the isotope's tabulated quadrupole moment Q (Stone, IAEA, INDC(NDS)-0833, 2021).", "Spin–orbit coupling is left out, which can move the gradients at and beside Hf. In our tests it moved some heavy elements' by next to nothing, and Bi's in Bi₂Se₃ by over half."], "caution": "Some of these results are doubtful; see the notes after them.", "values": {"sites": {"Hf": {"Vzz_1e21_V_per_m2": -51.6, "asymmetry": 0.0, "isotope": "177Hf", "quadrupole_coupling_size_MHz": 4208, "highest_NQR_line_MHz": 902}, "Ti": {"Vzz_1e21_V_per_m2": -12.7, "asymmetry": 0.07, "isotope": "49Ti", "quadrupole_coupling_size_MHz": 76.0, "highest_NQR_line_MHz": 16.3}, "Al": {"Vzz_1e21_V_per_m2": 0.68, "asymmetry": 0.0, "Vzz_axis": "along c", "isotope": "27Al", "quadrupole_coupling_size_MHz": 2.42, "highest_NQR_line_MHz": 0.725}, "C": {"Vzz_1e21_V_per_m2": 0.33, "asymmetry": 0.0}}}, "structure": {"cell": {"a": 4.185, "c": 4.434}, "sites": [["Hf", "1a", 0, 0, 0], ["Ti", "2e", 0, 0.5, 0.5], ["Al", "1c", 0.5, 0.5, 0], ["C", "1b", 0, 0, 0.5]], "relaxed_in": "r²SCAN", "starting_structure": "a calculated one from the Alexandria database"}, "ground_state": {"method": "r²SCAN", "program": "dft", "energy_above_hull_meV_per_atom": 51, "magnetic_order": "none"}, "notes_on_the_results": {"notes": ["By Löwdin's projections, Al's p orbital along the axis of Vzz holds 0.89 electrons, and the two across it 0.90 each on average. These counts move charge from anions to cations, so they compare only between sites with like neighbours, and to about 0.03 electron. In our tests an imbalance of under 0.2 electron followed the gradient poorly.", "At Hf, Ti and C, a coarser mesh of k-points may change the gradient by up to a quarter, or by 0.04 × 10²¹ V/m² where it is small."]}, "run_times": {"this_property": ["r²SCAN single point with electric field gradients, 2 runs (5 atoms): 17 s (2,366 k-points) and 32 s (5,096 k-points) on 4 vCPUs (AMD EPYC).", "r²SCAN single point (5 atoms, 1,134 k-points): 14 s on 4 vCPUs (AMD EPYC).", "Together these used 4.2 vCPU-minutes."]}}